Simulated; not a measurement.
{"formula": "KLaO2", "space_group": "R-3m", "property": "phonon spectrum", "method": {"name": "harmonic phonons by finite displacements in r²SCAN", "program": "The DFT code for the forces and phonopy 4.13 for the interpolation, with our own scripts for the force constants and sums", "known_error": "In our tests of r²SCAN on insulators without moments, the highest optical frequency at Γ, without any longitudinal shift, was typically 1.3% from the measured one (91 crystals) and the entropy at 298 K 1.2% (62), with nine in ten within about 6 and 4%, but one soft polar mode was 30% too low."}, "notes": ["The force constants are from frozen waves at 8 distinct wavevectors, on a superlattice that is at least 14 Å across.", "The LO–TO splitting is from Born charges and ε∞ found by perturbation theory with r²SCAN.", "The optical frequencies at Γ are without the shift of the longitudinal modes.", "The sums over the modes are given whether or not the crystal survives to each temperature, and leave out anharmonicity and thermal expansion.", "An instability between the calculated wavevectors could be missed, as could a weak one to a uniform strain.", "The Debye temperature is that of a Debye spectrum with the same mean frequency, and can lie far from the usual one, which rests on the sound waves.", "The dispersion's lines are in the reciprocal axes of the conventional cell, and run from Γ up to the wave that doubles the primitive cell. A point with * is interpolated, which is least sure for the lowest branches, and can make a real mode imaginary. At ζ = 0 the longitudinal modes have their shift for that direction.", "Wavevectors q are in the reciprocal axes of the conventional cell.", "The remaining notes are on the crystal's structure and ground state.", "The gap in r²SCAN is typically 20 to 30% too narrow, by our tests."], "structure": {"cell": {"a": 3.717, "c": 18.651}, "sites": [["K", "3a", 0, 0, 0], ["La", "3b", 0, 0, 0.5], ["O", "6c", 0, 0, 0.2311]], "relaxed_in": "r²SCAN", "starting_structure": "a measured one from the Crystallography Open Database"}, "values": {"has_imaginary_modes": false, "highest_frequency_cm-1": 490, "optical_frequencies_at_gamma_cm-1": [90, 90, 174, 202, 202, 280, 280, 294, 419], "highest_longitudinal_frequency_at_gamma_cm-1": 490, "frequencies_at_zone_boundary_cm-1": {"q = (0, 0, 3/2)": [44, 44, 82, 82, 88, 178, 205, 205, 277, 277, 428, 440], "q = (0, 1/2, 1)": [71, 93, 116, 136, 160, 195, 226, 268, 270, 281, 300, 464], "q = (1/2, 0, 1/2)": [99, 99, 111, 147, 150, 196, 227, 268, 285, 289, 300, 452]}, "dispersion_cm-1": {"(ζ, 0, 0)": {"ζ = 0": [0, 0, 0, 90, 90, 174, 202, 280, 280, 294, 419, 490], "ζ = 3/8*": [83, 92, 110, 142, 157, 186, 220, 260, 273, 298, 319, 466], "ζ = 3/4": [69, 84, 91, 126, 138, 167, 217, 245, 272, 286, 382, 455], "ζ = 9/8*": [53, 66, 88, 88, 99, 169, 210, 259, 273, 276, 415, 447], "ζ = 3/2": [71, 93, 116, 136, 160, 195, 226, 268, 270, 281, 300, 464]}, "(ζ, ζ, 0)": {"ζ = 0": [0, 0, 0, 90, 90, 174, 202, 280, 280, 294, 419, 490], "ζ = 1/6*": [63, 89, 110, 124, 158, 166, 232, 244, 272, 302, 351, 472], "ζ = 1/4": [80, 118, 138, 138, 156, 189, 237, 253, 284, 291, 306, 452], "ζ = 1/3*": [79, 130, 136, 142, 179, 184, 237, 268, 274, 289, 303, 444], "ζ = 1/2": [71, 93, 116, 136, 160, 195, 226, 268, 270, 281, 300, 464]}, "(0, 0, ζ)": {"ζ = 0": [0, 0, 0, 90, 90, 202, 202, 206, 280, 280, 419, 445], "ζ = 3/8*": [16, 16, 31, 89, 89, 202, 202, 203, 280, 280, 421, 444], "ζ = 3/4*": [30, 30, 59, 86, 86, 193, 203, 203, 279, 279, 424, 443], "ζ = 9/8*": [40, 40, 80, 84, 84, 183, 205, 205, 278, 278, 427, 441], "ζ = 3/2": [44, 44, 82, 82, 88, 178, 205, 205, 277, 277, 428, 440]}}, "density_of_states": {"bin_width_cm-1": 25, "percent_of_modes": [0, 1, 5, 10, 9, 11, 8, 6, 3, 9, 9, 12, 4, 2, 1, 1, 1, 2, 6, 1]}, "mean_frequency_cm-1": 215, "mean_frequency_by_element_cm-1": {"K": 128, "La": 135, "O": 298}, "debye_temperature_of_the_mean_frequency_K": 412, "widest_gap_cm-1": 0, "zero_point_energy_meV_per_atom": 40.0, "vibrational_free_energy_meV_per_atom": {"50 K": 40, "100 K": 37, "200 K": 21, "298 K": -4, "600 K": -123, "1000 K": -340}, "vibrational_entropy_J_per_K_mol_atoms": {"50 K": 2.6, "100 K": 8.9, "200 K": 20.5, "298 K": 29.0, "600 K": 45.5, "1000 K": 58.0}, "isochoric_heat_capacity_J_per_K_mol_atoms": {"50 K": 5.5, "100 K": 13.0, "200 K": 20.1, "298 K": 22.4, "600 K": 24.3, "1000 K": 24.7}, "isochoric_specific_heat_at_298_K_J_per_g_K": 0.427, "mean_on_site_force_constant_N_per_m": {"K": 41, "La": 193, "O": 91}, "rms_displacement_along_one_axis_at_298_K_Å": {"K": 0.124, "La": 0.078, "O": 0.096}, "rms_displacement_along_one_axis_at_0_K_Å": {"K": 0.061, "La": 0.034, "O": 0.063}, "rms_displacement_by_axis_at_298_K_Å": {"K": {"c": 0.108, "perpendicular to c": 0.131}, "La": {"c": 0.097, "perpendicular to c": 0.068}, "O": {"c": 0.1, "perpendicular to c": 0.094}}}, "ground_state": {"method": "r²SCAN", "program": "dft", "energy_above_hull_meV_per_atom": 0, "magnetic_order": "none"}, "notes_on_the_results": {"notes": ["The zone's boundary is listed only where a wave doubles the cell. The softest mode there has 87% of its kinetic energy on La and 13% on O, and moves the atoms mostly perpendicular to c. La moves furthest.", "The spectrum has no gap wider than 6 cm⁻¹."]}, "run_times": {"this_property": ["r²SCAN single point, 34 runs: from 11 s (4 atoms, 256 k-points) to 68 s (16 atoms, 64 k-points) on 4 vCPUs (AMD EPYC), summing to 19 min.", "r²SCAN DFPT permittivity and Born charges with their ground state (4 atoms, 108 k-points, further k-points of its own for the field's response): 7 s on 4 vCPUs (Intel Xeon 6975P-C).", "phonopy, phonon spectrum and thermal properties from given force constants (4 atoms): 3 s on 4 vCPUs (AMD EPYC).", "phonopy, phonon density of states from given force constants (4 atoms): 3 s on 4 vCPUs (AMD EPYC).", "phonopy, phonon dispersion from given force constants (4 atoms): 2 s on 4 vCPUs (AMD EPYC).", "Together these used 78 vCPU-minutes."]}}